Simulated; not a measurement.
{"formula": "Ba2ScAu3Sb4", "space_group": "P-4m2", "property": "relaxed structure and formation energy", "method": {"name": "r²SCAN+rVV10", "program": "dft", "known_error": "On compounds with a large volume per atom in our tests, it missed measured formation enthalpies by 0.06 eV per atom and volumes by 1.7% on average. Its competing phases and elements may have used any of our builds. Put on one zero, their energies agreed within 0.13 meV per atom in nine of ten, but about one magnetic run in fifty ended in another state."}, "notes": ["A learned potential took the relaxation's first steps, and DFT finished it. No distortion of lower symmetry was looked for, except any that an order of spins or orbitals brings, so the crystal may be unstable against one.", "The values with spin–orbit coupling rest on a further run, with no atom moved and the spins started along c. All the others leave it out.", "The hull is built from a list of measured and predicted phases of these elements, in the same method. Most of those were relaxed by a learned potential and then loosely by DFT, which in a few left the potential's cell as it was.", "In our tests the cohesive energies of 22 transition metals missed by 0.4 eV per atom on average, and a compound carries its elements' errors in proportion.", "The states at the Fermi level are averaged over about 0.1 eV.", "A label such as Au1 counts that element's sites, in the structure's order.", "Our list of phases has no other structure of this formula, so none was compared."], "caution": "Some of these results are doubtful; see the notes after them.", "structure": {"cell": {"a": 4.844, "c": 11.563}, "sites": [["Ba", "2g", 0, 0.5, 0.2653], ["Sc", "1a", 0, 0, 0], ["Au", "1b", 0.5, 0.5, 0], ["Au", "2g", 0, 0.5, 0.6264], ["Sb", "1c", 0.5, 0.5, 0.5], ["Sb", "1d", 0, 0, 0.5], ["Sb", "2g", 0, 0.5, 0.864]], "relaxed_in": "r²SCAN+rVV10", "before_relaxation": {"source": "a calculated one from the Alexandria database", "space_group": "P-4m2", "cell": {"a": 4.894, "c": 11.773}, "sites": [["Ba", "2g", 0, 0.5, 0.2653], ["Sc", "1a", 0, 0, 0], ["Au", "1b", 0.5, 0.5, 0], ["Au", "2g", 0, 0.5, 0.6288], ["Sb", "1c", 0.5, 0.5, 0.5], ["Sb", "1d", 0, 0, 0.5], ["Sb", "2g", 0, 0.5, 0.8654]]}}, "values": {"formation_energy_eV_per_atom": -0.769, "energy_above_hull_meV_per_atom": 111, "cohesive_energy_eV_per_atom": 3.9, "band_gap_eV": 0.0, "states_at_fermi_level_per_eV_per_atom": 0.54, "unenhanced_sommerfeld_coefficient_mJ_per_K2_per_mol_of_atoms": 1.28, "density_g_per_cm3": 8.55, "volume_Å3_per_atom": 27.13, "magnetic_order": "antiferromagnetic", "kind_of_order_is_decided_in_this_method": false, "net_moment_μB_per_formula_unit": 0.0, "formation_energy_with_spin_orbit_eV_per_atom": -0.771, "band_gap_with_spin_orbit_eV": 0.0, "states_at_fermi_level_with_spin_orbit_per_eV_per_atom": 0.56, "dimensions_of_bonding": 3, "is_polar": false, "nearest_neighbours_Å": {"Au–Sb": 2.75, "Sc–Sb": 2.89, "Ba–Sb": 3.64}, "neighbours": {"Ba": "8 Sb (4 at 3.64 and 4 at 3.74 Å), 6 Au (4 at 3.65 and 2 at 3.91 Å) and 2 Sc at 3.91 Å", "Sc": "4 Sb at 2.89 Å, 4 Au at 3.43 Å and 4 Ba at 3.91 Å", "Au1": "4 Sb at 2.89 Å, 4 Sc at 3.43 Å and 4 Ba at 3.91 Å", "Au2": "5 Sb (1 at 2.75 and 4 at 2.83 Å) and 4 Ba at 3.65 Å", "Sb1 and Sb2": "4 Au at 2.83 Å, 4 Sb at 3.43 Å and 4 Ba at 3.64 Å [distorted cuboctahedron]", "Sb3": "3 Au (1 at 2.75 and 2 at 2.89 Å), 2 Sc at 2.89 Å and 4 Ba at 3.74 Å"}, "lowest_mixture_of_other_formulas": [{"formula": "BaAuSb", "space_group": "P6_3/mmc", "share_of_atoms": 0.6, "formation_energy_eV_per_atom": -1.061, "structure_is_from": "the Materials Project"}, {"formula": "ScAu2", "space_group": "I4/mmm", "share_of_atoms": 0.15, "formation_energy_eV_per_atom": -0.869, "structure_is_from": "the Materials Project"}, {"formula": "Sb", "share_of_atoms": 0.15}, {"formula": "ScSb", "space_group": "Fm-3m", "share_of_atoms": 0.1, "formation_energy_eV_per_atom": -1.13, "structure_is_from": "the Materials Project"}], "energy_above_that_mixture_meV_per_atom": 111}, "notes_on_the_results": {"notes": ["The formation energy is relative to bcc Ba, hcp Sc (ferromagnetic in r²SCAN+rVV10, unlike the real metal; the moments lower that metal by about 40 meV per Sc atom), fcc Au and rhombohedral Sb.", "The magnetic order is undecided, since the lowest states are too close to rank with confidence. DFT often gives a metal weak moments that the real one lacks, so this one's may not be real."]}, "run_times": {"relaxation_and_ground_state": ["The learned potential PET-MAD, first guess at the structure, which DFT may not use (10 atoms): 10 s on 4 vCPUs (AMD EPYC).", "r²SCAN+rVV10 single point, 8 runs (10 atoms): from 31 s (300 k-points) to 83 s (150 k-points, spin-polarised, light settings) on 4 vCPUs (Intel Xeon), summing to 8.0 min.", "r²SCAN+rVV10 single point, 9 runs (spin-polarised): from 14 s (10 atoms, 300 k-points) to 74 s (20 atoms, 64 k-points, light settings) on 16 vCPUs, summing to 6.1 min.", "r²SCAN+rVV10 relaxation (10 atoms, 128 k-points, 6 steps): 14 s on 16 vCPUs (Intel Xeon).", "r²SCAN+rVV10 single point with band energies (20 atoms, 200 k-points, bands at 62 k-points, spin-polarised): 2.8 min on 16 vCPUs (Intel Xeon).", "r²SCAN+rVV10 single point with density of states (20 atoms, 36 k-points, 288-point k-mesh for the density of states, spin-polarised): 61 s on 16 vCPUs (Intel Xeon).", "r²SCAN+rVV10+SOC single point with density of states (20 atoms, 36 k-points, 288-point k-mesh for the density of states): 1.7 min on 16 vCPUs (Intel Xeon).", "Together these used 3.7 vCPU-hours."]}}